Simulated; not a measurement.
{"formula": "Rb5TlCl6", "space_group": "C2/m", "property": "relaxed structure and formation energy", "method": {"name": "r²SCAN+rVV10", "program": "our DFT code"}, "notes": ["A learned potential took the relaxation's first steps, and DFT finished it. No distortion of lower symmetry was looked for, except any that an order of spins or orbitals brings, so the crystal may be unstable against one.", "The values with spin–orbit coupling rest on a further run, with no atom moved. All the others leave it out. In our tests on six compounds, our DFT code and VASP differed by 0.01 eV per atom on average in the coupling's effect on the formation energy.", "The hull is built from a list of measured and predicted phases of these elements, in the same method. Most of those were relaxed by a learned potential and then loosely by DFT, which in a few left the potential's cell as it was.", "Without spin–orbit coupling, which lowers free atoms of Tl, Pb, Bi and Po, the cohesive energy is too high.", "A label such as Rb1 counts that element's sites, in the structure's order.", "The formation energy is relative to bcc Rb, hcp Tl and Cl₂ molecules.", "Our list of phases has no other structure of this formula, so none was compared.", "Without spin–orbit coupling, the gap in r²SCAN+rVV10 of a halide of Tl or Pb is typically about 10% too narrow.", "With spin–orbit coupling a gap in r²SCAN+rVV10 is usually too narrow, so it needn't be nearer the real one than the gap without."], "values": {"formation_energy_eV_per_atom": -2.093, "energy_above_hull_meV_per_atom": 10, "cohesive_energy_eV_per_atom": 3.29, "band_gap_eV": 4.93, "gap_is_direct": true, "least_direct_gap_eV": 4.93, "density_g_per_cm3": 3.38, "volume_Å3_per_atom": 34.54, "magnetic_order": "none", "formation_energy_with_spin_orbit_eV_per_atom": -2.079, "band_gap_with_spin_orbit_eV": 4.53, "least_direct_gap_with_spin_orbit_eV": 4.53, "dimensions_of_bonding": 3, "is_polar": false, "nearest_neighbours_Å": {"Tl–Cl": 3.23, "Rb–Cl": 3.25}, "neighbours": {"Rb1": "6 Cl (4 at 3.25 and 2 at 3.29 Å) [RbCl₆ octahedron]", "Rb2": "6 Cl (4 at 3.25 and 2 at 3.29 Å) [RbCl₆ octahedron]", "Rb3": "6 Cl at 3.26 Å [RbCl₆ octahedron]", "Tl": "6 Cl at 3.23 Å [TlCl₆ octahedron]", "Cl1": "1 Tl at 3.23 Å and 5 Rb (2 at 3.25, 2 at 3.26 and 1 at 3.29 Å)", "Cl2": "1 Tl at 3.23 Å and 5 Rb (2 at 3.25, 2 at 3.26 and 1 at 3.29 Å)"}, "lowest_mixture_of_other_formulas": [{"formula": "RbCl", "space_group": "Pm-3m", "share_of_atoms": 0.833, "formation_energy_eV_per_atom": -2.282, "structure_is_from": "the Materials Project"}, {"formula": "TlCl", "space_group": "Pm-3m", "share_of_atoms": 0.167, "formation_energy_eV_per_atom": -1.214, "structure_is_from": "the Materials Project"}], "energy_above_that_mixture_meV_per_atom": 10}, "structure": {"cell": {"a": 7.978, "b": 13.817, "c": 7.976, "beta": 109.47}, "sites": [["Rb", "2a", 0, 0, 0], ["Rb", "4g", 0, 0.3337, 0], ["Rb", "4h", 0, 0.1668, 0.5], ["Tl", "2d", 0, 0.5, 0.5], ["Cl", "4i", 0.2524, 0, 0.7477], ["Cl", "8j", 0.248, 0.3349, 0.7486]], "relaxed_in": "r²SCAN+rVV10", "before_relaxation": {"source": "a calculated one from the Alexandria database", "space_group": "C2/m", "cell": {"a": 8.163, "b": 14.143, "c": 8.162, "beta": 109.47}, "sites": [["Rb", "2a", 0, 0, 0], ["Rb", "4g", 0, 0.334, 0], ["Rb", "4h", 0, 0.1668, 0.5], ["Tl", "2d", 0, 0.5, 0.5], ["Cl", "4i", 0.2529, 0, 0.7472], ["Cl", "8j", 0.248, 0.335, 0.749]]}}, "notes_on_the_results": {"notes": ["The RbCl in the mixture lies 5 meV per atom below its usual form, which is in space group Fm-3m (COD 9009736).", "The relaxed crystal is itself among the listed phases, one from Alexandria.", "No moments survive from a start with parallel spins.", "The band gap is direct, at the zone-boundary point k = (0, 0, 0.5). Here k is in the reciprocal axes of the conventional cell."], "on_the_method": {"known_error": "On compounds with a large volume per atom in our tests, it missed measured formation enthalpies by 0.06 eV per atom and volumes by 1.7% on average. Its competing phases and elements may have used any of our builds. Put on one zero, their energies agreed within 0.13 meV per atom in nine of ten, but about one magnetic run in fifty ended in another state."}}, "run_times": {"relaxation_and_ground_state": ["The learned potential PET-MAD, first guess at the structure, which DFT may not use (12 atoms): 27 s on 4 vCPUs (Intel Xeon).", "Our DFT code, r²SCAN+rVV10 single point, 2 runs (12 atoms, 3×3×3 k-mesh): 11 s and 27 s (spin-polarised) on 4 vCPUs (Intel Xeon).", "Our DFT code, r²SCAN+rVV10 relaxation, 2 runs (12 atoms): 7 s (96 k-points, 2 steps) and 13 s (3×3×3 k-mesh, 5 steps) on 16 vCPUs (Intel Xeon).", "Our DFT code, r²SCAN+rVV10 single point with band energies, 2 runs (12 atoms, 3×3×3 k-mesh): 16 s (bands at 41 k-points) and 19 s (bands at 81 k-points) on 16 vCPUs (Intel Xeon).", "Our DFT code, r²SCAN+rVV10+SOC single point with band energies, 2 runs (12 atoms, 3×3×3 k-mesh): 10 s (bands at 11 k-points) and 17 s (with a search for the band edges over many further k-points) on 16 vCPUs (Intel Xeon).", "Together these used 26 vCPU-minutes."]}}